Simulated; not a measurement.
{"fragment": "CH2OH", "formula": "CH3O", "face": "Ir(111)", "about": "Part of a network of reactions for the thermal atomic layer deposition of Ir on itself. The slab was cut from the crystal at rev-vdW-DF2's lattice (a = 3.859 Å), and is 11.1 Å thick, with its lowest 67% of atoms held. In rev-vdW-DF2's tests of this slab with Cl, CO and an adatom, a finer k-mesh than the energies' moved an energy of adsorption by up to 0.02 eV (1.0%), a wider cell (where the site was the same) by 0.05 eV (2.3%), and more held layers by 0.06 eV (2.9%), where the percentages are of those energies' mean size.", "method": "Plane-wave PAW DFT. rev-vdW-DF2 made the structures and vibrations, from starts that learned potentials proposed, and r²SCAN+rVV10, optB88-vdW and RPBE are single points on those structures. optB88-vdW is close kin to rev-vdW-DF2, so their agreement shows little, and RPBE has no dispersion, so it binds large fragments too weakly. A star marks what is adsorbed. Each fragment is alone in its cell on a clean face, where a film that grows is crowded and rough. Energies are electronic, with no zero-point energy unless they say so. The slab is Ir96, with its lowest 64 atoms held, in a cell of 1.03 nm² by 27.5 Å, with a dipole correction. Its k-mesh is 2×2 shifted for structures and 3×3 shifted for energies, which are extrapolated from a Gaussian smearing of 0.2 eV. Each energy had a search for lower electronic states. rev-vdW-DF2's also tested for a magnet, and the other methods have spin only where it found one. Free molecules and solids were relaxed in rev-vdW-DF2 too, in cells and meshes of their own, and each method has one cutoff for them and the slab. Atoms count as bonded within 1.22 times the sum of their covalent radii plus 0.1 Å, and hollows of different stacking aren't told apart. Wavenumbers are with the slab held still, so by the reduced mass the stretch of a bond to one of its atoms is too low, by up to about half where that atom is much the lighter.", "search": "The learned potential PET-MAD relaxed 40 starts, which were made by docking it at random sites. It then tried 16 changes to the lowest. Another learned potential relaxed 96 more starts. DFT relaxed 3 of the proposed structures.", "known_errors": ["Against 9 binding energies of H, O and small molecules on Ru, Rh and Ir, derived from measurements, the mean absolute error was 0.33 eV (29% of the mean size) in rev-vdW-DF2, 0.49 (43%) in r²SCAN+rVV10, 0.33 (29%) in optB88-vdW and 0.29 (25%) in RPBE. In rev-vdW-DF2, all of them were too strong. RPBE's error is mostly that of NH₃ and two alkanes, which it binds too weakly or not at all. In rev-vdW-DF2, 7 differences between them of over 0.2 eV (0.61 on average) were 25% off, and 100% had the right sign. So rev-vdW-DF2 missed our pass mark (0.2 eV and 25%, with differences under 50% off and 85% right in sign). Trends between faces are barely tested. No measured case had a halogen, a precursor or a large ligand, or was on Mo or a compound.", "A random 75 early fragments were searched again, about three times as hard and from another seed. In rev-vdW-DF2 that found a state over 0.1 eV lower (3% of a mean formation energy) in 6 of them, by at most 0.8 eV. The larger ones among them had had about 50 to 65 starts on PET-MAD, where later ones have 112."], "formation_energy_eV": {"reaction": "CH4(g) + H2O(g) → CH2OH* + 1.5 H2(g)", "rev-vdW-DF2": 0.74, "r²SCAN+rVV10": 0.68, "optB88-vdW": 0.73, "RPBE": 1.61, "range": "0.93 eV, 99% of their mean size (0.06 eV without RPBE)", "signs": "agree"}, "in_rev-vdW-DF2": {"bonded": "C to 1 Ir; O to 1 Ir", "bonds_to_the_slab_Å": {"C1–Ir(s)": [2.09], "O4–Ir(s)": [2.24]}, "own_bonds_Å": {"C1–H2": 1.1, "C1–H3": 1.1, "C1–O4": 1.48, "O4–H5": 0.98}, "bader_charge_e": -0.07, "bader_charges_e": {"C1": 0.25, "H2": 0.05, "H3": 0.04, "O4": -0.98, "H5": 0.57}, "work_function_eV": {"clean": 5.75, "with_it": 5.15}, "d_band_centre_of_the_bonded_atoms_when_clean_eV": -2.13, "largest_move_of_a_slab_atom_Å": 0.13, "wavenumbers_cm-1": "124 150 176 325 549 589 706 780 1062 1168 1260 1395 2964 3040 3528", "poses_and_their_eV_above_it_on_the_structures_mesh": [["C to 1 Ir; O to 1 Ir", 0.0], ["C to 1 Ir; O to 1 Ir", 0.02]], "structure_Å": "C1 0.00 0.00 2.13; H2 -0.71 -0.69 2.60; H3 0.94 0.06 2.69; O4 -0.66 1.33 2.19; H5 0.03 2.00 2.40; Ir(s) 0.32 -0.52 0.13; Ir(s) -1.05 1.83 0.04"}, "run_times": ["a search for a fragment's poses with the learned potential PET-MAD (101 atoms): 215 s on 16 vCPUs (AMD EPYC).", "relaxations with a learned potential, and not DFT (101 atoms): 15 s on one shared H100.", "rev-vdW-DF2 relaxation of a slab, 4 runs (96 to 101 atoms): 40 to 198 s each on 16 vCPUs (AMD EPYC).", "rev-vdW-DF2 single point on a slab, with a search for lower electronic states, 3 runs (96 to 101 atoms): 30 to 457 s each on 16 vCPUs (AMD EPYC).", "r²SCAN+rVV10 single point on a slab, with a search for lower electronic states, 2 runs (96 to 101 atoms): 206 to 283 s each on 16 vCPUs (AMD EPYC).", "optB88-vdW single point on a slab, with a search for lower electronic states, 2 runs (96 to 101 atoms): 52 to 73 s each on 16 vCPUs (AMD EPYC).", "RPBE single point on a slab, with a search for lower electronic states, 2 runs (96 to 101 atoms): 39 to 59 s each on 16 vCPUs (AMD EPYC).", "rev-vdW-DF2 force constants of an adsorbate by finite differences in the DFT code (101 atoms): 599 s on 16 vCPUs (AMD EPYC)."]}